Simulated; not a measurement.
{"formula": "ZnBeGe2N4", "space_group": "I-4", "property": "phonon spectrum", "method": {"name": "harmonic phonons by finite displacements in r²SCAN", "program": "The DFT code for the forces and phonopy 4.13 for the interpolation, with our own scripts for the force constants and sums", "known_error": "In our tests of r²SCAN on insulators without moments, the highest optical frequency at Γ, without any longitudinal shift, was typically 1.3% from the measured one (91 crystals) and the entropy at 298 K 1.2% (62), with nine in ten within about 6 and 4%, but one soft polar mode was 30% too low."}, "notes": ["The force constants are from frozen waves at 10 distinct wavevectors, on a superlattice that is at least 12 Å across.", "The LO–TO splitting is from Born charges and ε∞ found by perturbation theory with r²SCAN.", "The optical frequencies at Γ are without the shift of the longitudinal modes.", "The sums over the modes are given whether or not the crystal survives to each temperature, and leave out anharmonicity and thermal expansion.", "An instability between the calculated wavevectors could be missed, as could a weak one to a uniform strain.", "The Debye temperature is that of a Debye spectrum with the same mean frequency, and can lie far from the usual one, which rests on the sound waves.", "The dispersion's lines are in the reciprocal axes of the conventional cell, and run from Γ up to the wave that doubles the primitive cell. A point with * is interpolated, which is least sure for the lowest branches, and can make a real mode imaginary. At ζ = 0 the longitudinal modes have their shift for that direction.", "Wavevectors q are in the reciprocal axes of the conventional cell.", "The remaining notes are on the crystal's structure and ground state.", "The gap in r²SCAN is typically 20 to 30% too narrow, by our tests."], "values": {"has_imaginary_modes": false, "highest_frequency_cm-1": 863, "optical_frequencies_at_gamma_cm-1": [202, 209, 209, 281, 281, 320, 490, 492, 492, 563, 563, 600, 615, 615, 623, 650, 678, 719, 719, 761, 765], "highest_longitudinal_frequency_at_gamma_cm-1": 863, "frequencies_at_zone_boundary_cm-1": {"q = (1/2, 0, 1/2)": [138, 170, 172, 191, 204, 229, 264, 284, 311, 469, 480, 502, 556, 565, 584, 587, 632, 643, 670, 717, 735, 747, 775, 815], "q = (1/2, 1/2, 0)": [138, 144, 153, 169, 191, 206, 255, 269, 330, 475, 487, 508, 552, 577, 588, 607, 620, 622, 661, 684, 717, 759, 764, 789], "q = (0, 0, 1)": [149, 149, 178, 182, 182, 255, 258, 260, 260, 453, 494, 494, 587, 587, 589, 616, 616, 620, 677, 716, 716, 716, 796, 841]}, "dispersion_cm-1": {"(ζ, 0, 0)": {"ζ = 0": [0, 0, 0, 202, 209, 210, 281, 283, 320, 490, 492, 507, 563, 567, 600, 615, 623, 650, 678, 687, 719, 761, 765, 834], "ζ = 1/4*": [91, 98, 133, 189, 208, 219, 262, 283, 325, 482, 494, 499, 556, 565, 599, 607, 621, 642, 676, 706, 723, 758, 767, 825], "ζ = 1/2": [148, 159, 168, 186, 212, 224, 265, 285, 312, 467, 485, 501, 555, 564, 582, 591, 629, 641, 672, 716, 735, 744, 782, 812], "ζ = 3/4*": [151, 154, 177, 188, 194, 242, 261, 267, 295, 452, 495, 501, 567, 574, 581, 594, 628, 635, 682, 703, 724, 739, 797, 819], "ζ = 1": [149, 149, 178, 182, 182, 255, 258, 260, 260, 453, 494, 494, 587, 587, 589, 616, 616, 620, 677, 716, 716, 716, 796, 841]}, "(ζ, ζ, 0)": {"ζ = 0": [0, 0, 0, 202, 209, 210, 281, 283, 320, 490, 492, 507, 563, 567, 600, 615, 623, 650, 678, 687, 719, 761, 765, 834], "ζ = 1/8*": [50, 73, 107, 193, 210, 216, 273, 276, 327, 486, 495, 499, 559, 568, 600, 616, 618, 645, 675, 692, 726, 759, 765, 829], "ζ = 1/4": [95, 134, 174, 192, 202, 206, 258, 268, 333, 477, 486, 505, 557, 576, 587, 608, 620, 633, 671, 695, 734, 753, 766, 815], "ζ = 3/8*": [128, 156, 162, 174, 198, 211, 255, 262, 332, 475, 487, 507, 558, 576, 588, 602, 620, 624, 663, 690, 725, 757, 765, 797], "ζ = 1/2": [138, 144, 153, 169, 191, 206, 255, 269, 330, 475, 487, 508, 552, 577, 588, 607, 620, 622, 661, 684, 717, 759, 764, 789]}, "(0, 0, ζ)": {"ζ = 0": [0, 0, 0, 202, 209, 209, 281, 281, 322, 492, 492, 528, 563, 563, 600, 615, 615, 650, 654, 712, 719, 719, 761, 863], "ζ = 1/4*": [52, 52, 72, 200, 207, 207, 278, 278, 318, 493, 493, 516, 566, 566, 601, 616, 616, 640, 661, 713, 719, 719, 765, 861], "ζ = 1/2": [99, 99, 137, 198, 199, 199, 271, 271, 307, 490, 494, 494, 573, 573, 599, 617, 617, 629, 669, 714, 718, 718, 777, 854], "ζ = 3/4*": [134, 134, 175, 189, 189, 215, 264, 264, 288, 464, 494, 494, 582, 582, 593, 616, 616, 622, 675, 716, 717, 717, 790, 846], "ζ = 1": [149, 149, 178, 182, 182, 255, 258, 260, 260, 453, 494, 494, 587, 587, 589, 616, 616, 620, 677, 716, 716, 716, 796, 841]}}, "density_of_states": {"bin_width_cm-1": 50, "percent_of_modes": [0, 1, 6, 12, 7, 8, 4, 0, 0, 9, 4, 15, 9, 7, 8, 7, 3, 0]}, "mean_frequency_cm-1": 473, "mean_frequency_by_element_cm-1": {"Zn": 207, "Be": 560, "Ge": 284, "N": 613}, "debye_temperature_of_the_mean_frequency_K": 908, "widest_gap_cm-1": 112, "branch_groups": [{"branches": 9, "range_cm-1": [0, 339], "kinetic_energy_percent": {"Ge": 57, "Zn": 31, "N": 10}}, {"branches": 3, "range_cm-1": [451, 528], "kinetic_energy_percent": {"N": 58, "Be": 28}}, {"branches": 12, "range_cm-1": [549, 863], "kinetic_energy_percent": {"N": 78, "Be": 17}}], "zero_point_energy_meV_per_atom": 88.0, "vibrational_free_energy_meV_per_atom": {"50 K": 88, "100 K": 87, "200 K": 82, "298 K": 71, "600 K": 6, "1000 K": -132}, "vibrational_entropy_J_per_K_mol_atoms": {"50 K": 0.4, "100 K": 2.5, "200 K": 8.0, "298 K": 13.5, "600 K": 27.1, "1000 K": 38.9}, "isochoric_heat_capacity_J_per_K_mol_atoms": {"50 K": 1.3, "100 K": 5.0, "200 K": 11.4, "298 K": 16.2, "600 K": 22.0, "1000 K": 23.8}, "isochoric_specific_heat_at_298_K_J_per_g_K": 0.47, "mean_on_site_force_constant_N_per_m": {"Zn": 204, "Be": 174, "Ge": 454, "N": 330}, "rms_displacement_along_one_axis_at_298_K_Å": {"Zn": 0.064, "Be": 0.071, "Ge": 0.053, "N": 0.061}, "rms_displacement_along_one_axis_at_0_K_Å": {"Zn": 0.038, "Be": 0.06, "Ge": 0.032, "N": 0.048}, "rms_displacement_by_axis_at_298_K_Å": {"Zn": {"c": 0.067, "perpendicular to c": 0.063}, "Be": {"c": 0.071, "perpendicular to c": 0.071}, "Ge": {"c": 0.052, "perpendicular to c": 0.053}, "N": {"c": 0.061, "perpendicular to c": 0.06}}}, "structure": {"cell": {"a": 4.352, "c": 8.648}, "sites": [["Zn", "2a", 0, 0, 0], ["Be", "2c", 0, 0.5, 0.25], ["Ge", "2b", 0, 0, 0.5], ["Ge", "2d", 0, 0.5, 0.75], ["N", "8g", 0.2286, 0.2429, 0.3658]], "relaxed_in": "r²SCAN", "starting_structure": "a calculated one from the Open Quantum Materials Database"}, "ground_state": {"method": "r²SCAN", "program": "dft", "energy_above_hull_meV_per_atom": 38, "magnetic_order": "none"}, "notes_on_the_results": {"notes": ["The zone's boundary is listed only where a wave doubles the cell. The softest mode there has 52% of its kinetic energy on Ge, 37% on Zn and 11% on N. Zn moves furthest."]}, "run_times": {"this_property": ["r²SCAN single point, 15 runs (8 atoms, 256 k-points): 11 to 31 s each on 4 vCPUs, summing to 4.2 min.", "r²SCAN single point, 117 runs: from 6 s (16 atoms, 128 k-points) to 32 s (32 atoms, 64 k-points) on 16 vCPUs, summing to 26 min.", "r²SCAN DFPT permittivity and Born charges with their ground state (8 atoms, 6×6×6 k-mesh, further k-points of its own for the field's response): 12 s on 16 vCPUs (AMD EPYC).", "phonopy, phonon spectrum and thermal properties from given force constants (8 atoms): 6 s on 4 vCPUs (AMD EPYC).", "phonopy, phonon density of states from given force constants (8 atoms): 4 s on 4 vCPUs (AMD EPYC).", "phonopy, phonon dispersion from given force constants (8 atoms): 2 s on 4 vCPUs (AMD EPYC).", "Together these used 7.4 vCPU-hours."]}}